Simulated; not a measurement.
{"material": "amorphous ZnGa₂O₄", "nominal_atomic_percent": {"Ga": 28.57, "O": 57.14, "Zn": 14.29}, "how_its_cells_were_made": "The learned potential PET-MAD-S 1.6 cooled 6 melts of about 98 atoms (starting temperature 2900 to 3300 K) at 63 to 73 K/ps, with its pressure corrected to DFT's, to 45% of their starting temperature, and then to 300 K in a few ps. VASP, in r²SCAN+rVV10 without spin, then relaxed each glass's atoms and volume at 0 K. Springs kept the hot anions from pairing. So fast a quench leaves more disorder than a real glass has, and the composition may really crystallise or unmix.", "cell": "Number 4 of 6. One cell's values scatter about the glass's.", "atoms_in_the_cell": {"Ga": 28, "O": 56, "Zn": 14}, "structure": {"method": "A learned potential's quench, last relaxed in r²SCAN+rVV10 by our DFT code.", "cubic_cell_side_angstrom": 10.508, "positions_angstrom": {"Ga": [[1.0, 5.73, 6.66], [9.99, 7.14, 1.03], [10.41, 10.16, 0.5], [7.14, 7.12, 2.59], [8.99, 5.69, 5.38], [8.92, 1.95, 1.09], [0.69, 2.63, 5.65], [0.88, 10.06, 6.97], [2.42, 9.03, 2.73], [5.75, 1.53, 10.07], [8.38, 9.02, 5.93], [10.47, 4.32, 10.29], [8.12, 0.93, 8.78], [6.26, 8.62, 8.16], [3.43, 3.15, 3.15], [2.48, 6.0, 0.78], [5.86, 3.7, 4.68], [3.54, 0.85, 8.29], [3.93, 0.4, 1.42], [7.75, 5.97, 9.3], [3.95, 6.66, 8.17], [2.12, 7.87, 5.4], [5.63, 4.7, 1.16], [8.59, 4.21, 2.69], [6.23, 6.42, 5.56], [3.24, 3.61, 9.65], [0.64, 1.65, 8.9], [3.1, 0.73, 4.96]], "O": [[3.94, 4.7, 8.22], [2.89, 7.63, 3.78], [5.78, 0.75, 1.45], [9.74, 3.66, 1.32], [0.67, 6.75, 5.11], [0.75, 9.84, 2.34], [3.87, 2.56, 4.88], [7.28, 4.83, 5.17], [6.47, 1.94, 4.88], [2.99, 2.01, 1.78], [1.96, 10.12, 8.51], [8.78, 0.03, 1.39], [6.77, 10.28, 9.38], [4.65, 8.31, 9.06], [9.49, 3.17, 5.47], [8.9, 7.75, 2.38], [8.15, 2.41, 2.77], [7.97, 1.7, 7.18], [0.38, 1.44, 0.58], [3.21, 9.16, 1.08], [9.62, 5.27, 3.7], [4.89, 3.34, 0.01], [7.49, 4.61, 8.14], [2.61, 4.76, 3.17], [8.01, 7.3, 5.44], [6.37, 8.2, 1.36], [0.6, 1.35, 7.0], [1.08, 6.65, 1.76], [7.78, 7.75, 8.85], [6.84, 9.64, 6.74], [10.15, 3.21, 8.91], [9.8, 0.22, 9.15], [5.82, 7.05, 3.86], [5.31, 3.58, 2.81], [5.54, 7.03, 7.14], [1.48, 1.7, 4.27], [4.13, 0.56, 10.03], [7.64, 2.11, 10.22], [3.56, 10.42, 3.35], [8.78, 10.27, 4.66], [9.97, 8.9, 6.96], [2.41, 2.28, 8.76], [5.32, 2.05, 8.24], [0.04, 8.46, 10.36], [4.22, 6.0, 1.44], [4.73, 5.08, 5.28], [1.86, 9.67, 5.47], [2.49, 6.89, 6.95], [4.03, 0.43, 6.57], [2.7, 6.87, 9.68], [1.83, 4.41, 0.05], [7.24, 5.3, 2.01], [9.44, 5.9, 10.24], [6.1, 5.75, 10.12], [1.66, 4.07, 6.29], [9.76, 5.52, 7.07]], "Zn": [[8.88, 3.55, 7.37], [2.71, 8.83, 9.73], [4.11, 6.11, 3.5], [5.8, 3.97, 8.54], [3.54, 3.98, 6.33], [1.23, 1.39, 2.38], [8.43, 1.61, 5.16], [7.07, 9.8, 0.76], [0.99, 5.67, 3.49], [9.43, 9.53, 3.08], [5.07, 7.43, 0.26], [6.01, 1.0, 6.62], [9.51, 8.52, 8.75], [6.35, 1.68, 2.96]]}}, "density": {"method": "The volume that VASP's r²SCAN+rVV10 gave after the learned potential's quench.", "known_error": "It was 4% from the measured density (root mean square) in 45 oxide glasses and dense films.", "g_per_cm3": 5.39}, "thermal_conductivity": {"method": "Calculated by the harmonic theory of Allen and Feldman, in r²SCAN+rVV10 without spin, by our plane-wave PAW DFT code. That relaxed the cell's atoms again at its volume, to 0.003 eV/Å, and found its force constants by perturbation theory, at 500 eV and Γ. They were interpolated to 4×4×4 wavevectors, with the long-ranged forces of the Born charges. A mode's diffusivity sums its couplings to the others by the heat flux, and we gave that sum's delta function a Gaussian's standard deviation of 1.1 meV, which is four spacings of the lower half of the modes. The modes have Bose–Einstein statistics, and the structure is frozen at every temperature. Anharmonicity, the long free paths of sound waves, any electrons' heat and a film's interfaces are left out.", "known_error": "It usually reads low, and it failed its check on films. For about 55 bulk oxide glasses at room temperature, it gave a median 0.8 of the measured value, and 0.65 to 1.1 for eight in ten. About a quarter of those were measured as diffusivities, which we multiplied by our own heat capacities. For 19 oxide and nitride films the median was 0.8 too, but that range was 0.5 to 1.6, and it predicted the changes between one laboratory's films no better than assuming none. In–Zn and In–Ga–Zn oxides read 0.45 to 0.75, and no oxide of Hf or Zr could be checked. Other temperatures are nearly unchecked, and the cold values can be much lower still, as Si₃N₄'s was at 100 K.", "at_300_k_w_per_m_k": 0.863, "along_x_y_and_z_at_300_k_w_per_m_k": [0.871, 0.85, 0.869], "by_temperature_w_per_m_k": {"100 K": 0.482, "150 K": 0.639, "200 K": 0.743, "250 K": 0.814, "300 K": 0.863, "400 K": 0.924, "500 K": 0.958, "600 K": 0.978}}, "dielectric_response": {"method": "Perturbation theory in r²SCAN+rVV10 by our DFT code, on a shifted 2×2×2 mesh, with the ions' part from the harmonic modes at Γ. One soft mode can dominate that part in a cell.", "known_error": "These weren't themselves checked against measurements. In 356 oxide cells both constants were a median 2% above those of a method in VASP, whose static constant erred by about 25% against measured oxides. That one was 1.6 to 1.8 times too high for five of nine films with much La or Zr, and only 0.4 to 0.6 of the four highest measured constants, those of Nb₂O₅, SrTa₂O₆, LaLuO₃ and a bismuth borate.", "electronic_dielectric_constant": 3.73, "static_dielectric_constant": 13.3, "mean_born_charges_e": {"Ga": 2.91, "O": -1.99, "Zn": 2.13}}, "run_times": ["r²SCAN+rVV10 relaxation, perturbation theory with a field and Allen–Feldman sums in our DFT code (98 atoms): 564 s on 16 vCPUs (AMD EPYC)."]}